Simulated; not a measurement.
{"formula": "SrP2O6", "space_group": "C2/c", "property": "spin–orbit splittings at the band edges", "method": {"name": "r²SCAN with spin–orbit coupling", "program": "dft", "known_error": "In our tests on 11 semiconductors with no atom heavier than tellurium, r²SCAN's split-off energies were typically 5% under the measured ones (in Carrier and Wei, arXiv:cond-mat/0403409), while its gaps are usually too narrow, and its spin splittings have had only one test against measurement (Sakano et al., arXiv:1205.3005)."}, "notes": ["The bands, and so the gap, were made self-consistent with spin–orbit coupling, with no atom moved.", "The crystal has an inversion, which with time reversal keeps every level twofold, so no band's spins are split.", "The remaining notes are on the crystal's structure and ground state.", "The gap in r²SCAN is typically 20 to 30% too narrow, by our tests."], "structure": {"cell": {"a": 10.618, "b": 10.648, "c": 4.601, "beta": 97.13}, "sites": [["Sr", "4e", 0, 0.1413, 0.25], ["P", "8f", 0.2277, 0.4177, 0.1731], ["O", "8f", 0.1293, 0.0847, 0.7742], ["O", "8f", 0.1555, 0.3047, 0.2335], ["O", "8f", 0.1819, 0.4619, 0.846]], "relaxed_in": "r²SCAN", "starting_structure": "a calculated one from the Alexandria database"}, "values": {"r²SCAN_gap_without_the_coupling_eV": 6.45, "r²SCAN_gap_with_the_coupling_eV": 6.45, "valence_top_at": "Γ", "conduction_bottom_at": "Γ", "valence_spin_splitting_meV": 0, "valence_spin_splitting_coefficient_α_eV_Å": 0, "conduction_spin_splitting_meV": 0, "conduction_spin_splitting_coefficient_α_eV_Å": 0}, "measured": ["Measured on Sr(PO3)2 (amorphous): optical gap 6.8 eV (metaphosphate glass, thin sample, edge at 180 nm, VUV transmission edge)."], "ground_state": {"method": "r²SCAN", "program": "dft", "energy_above_hull_meV_per_atom": 22, "magnetic_order": "none"}, "notes_on_the_results": {"notes": ["Without the coupling, neither edge is a threefold level that lies clear of the other bands, so no split-off energy is given.", "The remaining notes are on the crystal's structure and ground state.", "The crystal lies 22 meV per atom above another structure of this formula, a measured one (COD 8104077) in space group P2_1/c."]}, "run_times": {"this_property": ["r²SCAN+SOC single point with band energies (18 atoms, 36 k-points, with a search for the band edges over many further k-points): 14 s on 16 vCPUs (AMD EPYC)."]}}